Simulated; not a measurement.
{"formula": "Y2FeNiAl4", "space_group": "Amm2", "property": "orbital make-up of the electronic states", "method": {"name": "r²SCAN, with Löwdin's projections of the states", "program": "our DFT code", "known_error": "In our tests on 61 crystals, our DFT code and VASP agreed within 0.05 eV on a centre and 1 point on a share nine times in ten, but another choice of orbitals often changes a share by 10 to 60% of itself, and typically moves a centre by 0.1 eV, or by 0.3 for an early metal's d and 0.7 for a metal's p."}, "notes": ["Our DFT code projects the states on free atoms' orbitals, made orthogonal by Löwdin's method, and our own script averages over energy, so counts and shares are approximate.", "A shell's centre is the mean energy of the middle 80% of its filled states, over all its element's atoms, and its marks are the means around their 10% and 90% points. Its count includes its share of the bonds, so a formally empty shell has one too.", "Energies are from the Fermi level, and states are counted down to −12 eV, or −17 for Y 4d and Al 3p. A shell may have gaps between its marks, so its centre is a mean and needn't be a level. Weight in a distant band can pull a mark far out, and the centre too.", "Densities of states are of both spins, and are converged to about 5%, except beside narrow peaks and in dips. Those at the Fermi level are averaged over about 0.1 eV, so beside a steep edge they take in its tail.", "The rest of the states lies in shells that aren't named, such as most elements' outer s, or in no orbital, as between the atoms. Most metals' empty p shells aren't projected on, so their neighbours' counts and shares take in part of that weight.", "The d shell of Y is wide enough to take in part of the neighbours' states, so its weight in the filled states and at the Fermi level can be too high.", "The remaining notes are on the crystal's structure and ground state.", "r²SCAN puts the magnetic metals Cr, Fe and Co too low in energy beside many of their compounds, so one that has been made can seem unstable, most of all where that element is among its competing phases.", "r²SCAN can give a metal moments that are too large, or that the real one lacks, and can choose the wrong order."], "structure": {"cell": {"a": 6.969, "b": 4.021, "c": 10.325}, "sites": [["Y", "2a", 0, 0, 0], ["Y", "2b", 0.5, 0, 0.1243], ["Fe", "2a", 0, 0, 0.277], ["Ni", "2b", 0.5, 0, 0.847], ["Al", "4c", 0.2001, 0, 0.7219], ["Al", "4c", 0.3098, 0, 0.4056]], "relaxed_in": "r²SCAN", "starting_structure": "a calculated one from the Open Quantum Materials Database"}, "values": {"filled_shells": {"Y 4d": {"electrons_per_atom": 2.2, "centre_eV": -2.11, "lower_mark_eV": -5.5, "upper_mark_eV": -0.3}, "Fe 3d": {"electrons_per_atom": 6.8, "centre_eV": -2.21, "lower_mark_eV": -3.6, "upper_mark_eV": -0.6}, "Ni 3d": {"electrons_per_atom": 8.9, "centre_eV": -2.12, "lower_mark_eV": -3.2, "upper_mark_eV": -1.1}, "Al 3p": {"electrons_per_atom": 2.3, "centre_eV": -2.74, "lower_mark_eV": -6.2, "upper_mark_eV": -0.5}}, "states_at_the_fermi_level_per_eV_per_atom": 0.57, "mean_states_per_eV_per_atom_in_ranges_from_the_fermi_level": {"−1.5 to 0 eV": 0.74, "−0.3 to 0 eV": 0.66, "0 to 0.3 eV": 0.42, "0 to 1.5 eV": 0.5}, "shares_at_the_fermi_level_percent": {"Y 4d": 32, "Al 3p": 29, "Fe 3d": 20, "Ni 3d": 9, "the rest": 10}, "states_at_the_fermi_level_per_eV_per_atom_of_its_element": {"Y 4d": 0.72, "Fe 3d": 0.91, "Ni 3d": 0.39, "Al 3p": 0.33}}, "ground_state": {"method": "r²SCAN", "program": "our DFT code", "energy_above_hull_meV_per_atom": 62, "magnetic_order": "antiferromagnetic"}, "notes_on_the_results": {"notes": ["Within 1.5 eV of the Fermi level the density of states, per eV and atom and averaged over about 0.1 eV, is highest (0.92) at the lower end of that range. Within 1.5 eV of the Fermi level it is lowest (0.34) at +0.70 eV."]}, "run_times": {"this_property": ["Our DFT code, r²SCAN single point with density of states (16 atoms, 300 k-points, 1,620-point k-mesh for the density of states, spin-polarised): 2.0 min on 16 vCPUs (AMD EPYC)."]}}